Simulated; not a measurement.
{"formula": "Bi2O3", "space_group": "P-42_1c", "property": "Seebeck coefficient against doping and temperature", "of": {"carriers": "electrons"}, "method": {"name": "Boltzmann equation at a constant relaxation time, on r²SCAN's bands with spin–orbit coupling", "program": "The DFT code and BoltzTraP2 26.3.1"}, "notes": ["BoltzTraP2 interpolated the bands from 78 k-points that symmetry leaves distinct, and misses further points near the edges by about 2 meV.", "Each mass is that of one parabolic band with as many electrons and the same conductivity or Seebeck coefficient.", "The values without an axis are for grains of all orientations side by side.", "While one sign of carrier conducts, the coefficient depends on how the relaxation time changes with energy, and not on its length. The second set of values has scattering in proportion to the density of states, which in doped crystals missed measurements by more, nearly always falling short, and sometimes had the wrong sign.", "The highest power factor is sought among the dopings of 10¹⁷ to 10²¹ per cm³ that give the coefficient the carriers' own sign, and leave the Fermi level within 0.5 eV of the gap.", "Doping only moves the Fermi level in the static crystal's bands, which is crude at 10²¹ per cm³. Phonon drag and polarons are left out, and whether the crystal can be so doped or so heated isn't calculated.", "The remaining notes are on the crystal's structure and ground state.", "A real form can lie above another if it is made at high pressure or temperature. DFT can also misrank two forms, as r²SCAN puts rutile above anatase, and hcp Co above bcc.", "With spin–orbit coupling a gap in r²SCAN is usually too narrow, so it needn't be nearer the real one than the gap without."], "caution": "Some of these results are doubtful; see the notes after them.", "values": {"net_doping_per_cm3": [1e+18, 1e+19, 1e+20, 1e+21], "seebeck_coefficient_microvolt_per_K": {"300 K": [-370, -181, -54, null], "600 K": [-459, -265, -101, null], "900 K": [-514, -318, -141, null]}, "seebeck_coefficient_with_scattering_by_density_of_states_microvolt_per_K": {"300 K": [-327, -141, -30, null], "600 K": [-409, -216, -61, null], "900 K": [-458, -263, -89, null]}, "seebeck_coefficient_by_axis_microvolt_per_K": {"a": {"300 K": [-372, -182, -54, null], "600 K": [-460, -265, -101, null], "900 K": [-514, -318, -141, null]}, "c": {"300 K": [-367, -179, -53, null], "600 K": [-457, -263, -100, null], "900 K": [-513, -317, -142, null]}}, "conductivity_over_relaxation_time_1e18_per_ohm_m_s": {"300 K": [0.071, 0.71, 6.5, null], "600 K": [0.068, 0.68, 6.3, null], "900 K": [0.065, 0.64, 6.0, null]}, "conductivity_over_relaxation_time_by_axis_1e18_per_ohm_m_s": {"a": {"300 K": [0.074, 0.75, 6.9, null], "600 K": [0.072, 0.72, 6.7, null], "900 K": [0.069, 0.68, 6.4, null]}, "c": {"300 K": [0.063, 0.62, 5.6, null], "600 K": [0.06, 0.59, 5.4, null], "900 K": [0.057, 0.56, 5.2, null]}}, "fermi_level_above_the_conduction_band_bottom_eV": {"300 K": [-0.05, 0.03, 0.19, null], "600 K": [-0.15, -0.02, 0.18, null], "900 K": [-0.27, -0.09, 0.15, null]}, "conductivity_mass_in_electron_masses": {"300 K": [0.4, 0.4, 0.43, null], "600 K": [0.41, 0.42, 0.45, null], "900 K": [0.44, 0.44, 0.47, null]}, "seebeck_mass_in_electron_masses": {"300 K": [0.38, 0.38, 0.39, null], "600 K": [0.38, 0.38, 0.39, null], "900 K": [0.39, 0.39, 0.4, null]}, "highest_power_factor_over_relaxation_time_1e10_W_per_m_K2_s": {"300 K": 2.5, "600 K": 6.7, "900 K": 12}, "doping_at_that_power_factor_per_cm3": {"300 K": 2e+19, "600 K": 6e+19, "900 K": 1e+20}, "seebeck_coefficient_at_that_power_factor_microvolt_per_K": {"300 K": -135, "600 K": -135, "900 K": -138}, "gap_of_these_bands_eV": 1.93}, "structure": {"cell": {"a": 7.851, "c": 5.637}, "sites": [["Bi", "8e", 0.0271, 0.2586, 0.243], ["O", "4d", 0, 0.5, 0.4018], ["O", "8e", 0.1794, 0.2111, 0.5467]], "relaxed_in": "r²SCAN", "starting_structure": "a measured one from the Crystallography Open Database"}, "ground_state": {"method": "r²SCAN", "program": "dft", "energy_above_hull_meV_per_atom": 8, "magnetic_order": "none"}, "notes_on_the_results": {"notes": ["The bands have a gap of 1.93 eV, against a gap of 2.10 eV without spin–orbit coupling.", "Within 0.3 eV of their bottom, the conduction bands have minima at Γ (one valley).", "A null Seebeck coefficient at one doping is where the Fermi level would lie over 0.5 eV beyond the gap, which wasn't calculated.", "The remaining notes are on the crystal's structure and ground state.", "The crystal lies 8 meV per atom above another structure of this formula, a measured one (COD 1526458) in space group P2_1/c.", "Without spin–orbit coupling, a wide gap in r²SCAN of an oxide of Bi is typically within about 10% of the measured edge of absorption."], "on_the_method": {"known_error": "In our only tests with gaps over 1 eV in r²SCAN, on three oxides and TiCoSb, whose gaps reach 2.2 eV, it fell short of all 14 measured coefficients, typically by a third."}}, "run_times": {"this_property": ["r²SCAN+SOC single point with band energies, 3 runs (20 atoms, 24 k-points): from 26 s (bands at 17 k-points) to 88 s (bands at 57 k-points) on 16 vCPUs (AMD EPYC), summing to 2.7 min.", "BoltzTraP2, band interpolation and Boltzmann transport (20 atoms, 24 bands, 78 irreducible k-points): 6 s on 4 vCPUs (Intel Xeon).", "BoltzTraP2, band interpolation and search for valleys (20 atoms, 24 bands, 78 irreducible k-points): 3 s on 4 vCPUs (Intel Xeon).", "Together these used 44 vCPU-minutes."]}}